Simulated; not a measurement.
{"formula": "K2MgSi3O8", "space_group": "P1", "property": "relaxed structure and formation energy", "method": {"name": "r²SCAN", "program": "dft", "known_error": "On oxides and halides in our tests, it missed measured formation enthalpies by 0.07 eV per atom and volumes by 1% on average. Its competing phases and elements may have used any of our builds. Put on one zero, their energies agreed within 0.13 meV per atom in nine of ten, but about one magnetic run in fifty ended in another state."}, "notes": ["A learned potential took the relaxation's first steps, and DFT finished it. No distortion of lower symmetry was looked for, except any that an order of spins or orbitals brings, so the crystal may be unstable against one.", "The hull is built from a list of measured and predicted phases of these elements, in the same method. Most of those were relaxed by a learned potential and then loosely by DFT, which in a few left the potential's cell as it was.", "A label such as K1 counts that element's sites, in the structure's order.", "The formation energy is relative to bcc K, hcp Mg, diamond Si and O₂ molecules.", "Our list of phases has no other structure of this formula, so none was compared.", "The gap in r²SCAN is typically 20 to 30% too narrow, by our tests."], "structure": {"cell": {"a": 5.195, "b": 6.735, "c": 6.797, "alpha": 85.01, "beta": 68.2, "gamma": 67.42}, "sites": [["K", "1a", 0, 0, 0], ["K", "1a", 0.4454, 0.6099, 0.3924], ["Mg", "1a", 0.1604, 0.1864, 0.4263], ["Si", "1a", 0.3385, 0.3974, 0.9544], ["Si", "1a", 0.6638, 0.0176, 0.6033], ["Si", "1a", 0.8059, 0.5954, 0.8052], ["O", "1a", 0.3719, 0.26, 0.1497], ["O", "1a", 0.4071, 0.9758, 0.5609], ["O", "1a", 0.4691, 0.5902, 0.9365], ["O", "1a", 0.5277, 0.2569, 0.7293], ["O", "1a", 0.7636, 0.848, 0.7797], ["O", "1a", 0.9461, 0.0145, 0.399], ["O", "1a", 0.9731, 0.4627, 0.5843], ["O", "1a", 0.9856, 0.5149, 0.973]], "relaxed_in": "r²SCAN", "before_relaxation": {"source": "a guess, made by putting other elements into another crystal's structure, and relaxing or resizing it with learned potentials", "space_group": "P1", "cell": {"a": 5.195, "b": 6.731, "c": 6.801, "alpha": 85.15, "beta": 68.13, "gamma": 67.53}, "sites": [["K", "1a", 0, 0, 0], ["K", "1a", 0.4405, 0.6095, 0.3905], ["Mg", "1a", 0.1588, 0.1843, 0.4294], ["Si", "1a", 0.3357, 0.397, 0.958], ["Si", "1a", 0.6619, 0.016, 0.606], ["Si", "1a", 0.8052, 0.5939, 0.8086], ["O", "1a", 0.3674, 0.2605, 0.1536], ["O", "1a", 0.4058, 0.9737, 0.5631], ["O", "1a", 0.4677, 0.5893, 0.9399], ["O", "1a", 0.5251, 0.255, 0.7334], ["O", "1a", 0.7625, 0.8463, 0.7816], ["O", "1a", 0.9441, 0.0132, 0.4012], ["O", "1a", 0.9736, 0.4596, 0.5886], ["O", "1a", 0.9828, 0.5153, 0.9773]]}}, "values": {"formation_energy_eV_per_atom": -2.871, "energy_above_hull_meV_per_atom": 0, "cohesive_energy_eV_per_atom": 5.74, "band_gap_eV": 5.14, "gap_is_direct": false, "least_direct_gap_eV": 5.24, "density_g_per_cm3": 2.57, "volume_Å3_per_atom": 14.53, "magnetic_order": "none", "dimensions_of_bonding": 3, "is_polar": true, "nearest_neighbours_Å": {"Si–O": 1.57, "Mg–O": 1.93, "K–O": 2.63}, "neighbours": {"K1": "10 O (5 at 2.63 to 2.92 and 5 at 3.32 to 3.49 Å) [1 more O at 3.64 Å]", "K2": "8 O at 2.71 to 3.25 Å [1 more O at 3.39 Å]", "Mg": "4 O (2 at 1.93, 1 at 1.94 and 1 at 1.95 Å) [MgO₄ tetrahedron, angles 97 to 125°]", "Si1, Si2 and Si3": "4 O at 1.57 to 1.67 Å [SiO₄ tetrahedron, angles 103 to 116°]", "O1 and O2": "1 Si at 1.58 to 1.59 Å, 1 Mg at 1.93 Å and 2 K at 2.71 to 3.20 Å", "O3": "2 Si at 1.66 Å (131° apart) and 2 K at 2.83 and 3.07 Å", "O4": "2 Si at 1.62 and 1.66 Å (146° apart) and 1 K at 3.17 Å", "O5": "2 Si at 1.63 and 1.67 Å (130° apart) and 1 K at 2.72 Å", "O6 and O7": "1 Si at 1.57 to 1.60 Å, 1 Mg at 1.94 to 1.95 Å and 2 K (1 at 2.63 to 2.82 and 1 at 2.94 to 3.25 Å)", "O8": "2 Si at 1.65 and 1.66 Å (136° apart) and 3 K (1 at 3.07, 1 at 3.32 and 1 at 3.43 Å)"}, "shortest_distances_of_other_pairs_Å": {"Si–Si": 3.0, "Mg–Si": 3.02, "K–Si": 3.49, "K–Mg": 3.58}, "lowest_mixture_of_other_formulas": [{"formula": "K2MgSi4O10", "space_group": "P-1", "share_of_atoms": 0.809, "formation_energy_eV_per_atom": -2.914, "structure_is_by_analogy": true}, {"formula": "K2MgSiO4", "space_group": "Pca2_1", "share_of_atoms": 0.191, "formation_energy_eV_per_atom": -2.668, "structure_is_from": "the Materials Project"}], "energy_above_that_mixture_meV_per_atom": -4}, "measured": ["Measured on K2MgSi3O8 (second phase formed on cooling): density 2.56 g/cm³."], "notes_on_the_results": {"notes": ["Through its 4 O, Mg shares corners with 4 Si. Through their 4 O, Si1 and Si3 each share corners with 1 Mg and 3 Si (Si–O–Si 130 to 146°). Through its 4 O, Si2 shares corners with 2 Mg and 2 Si (Si–O–Si 130 to 146°). That count leaves out K.", "The relaxed crystal is itself among the listed phases, one built by analogy with a form of K₂ZnSi₃O₈.", "No moments survive from a start with parallel spins.", "The band gap is indirect, from a point near k = (−0.29, 0.12, 0.25) to Γ. The least direct gap lies at Γ. Here k is in the reciprocal axes of the conventional cell."]}, "run_times": {"relaxation_and_ground_state": ["The learned potential PET-MAD, first guess at the structure, which DFT may not use (14 atoms): 12 s on 4 vCPUs (Intel Xeon).", "r²SCAN single point, 2 runs (14 atoms): 14 s (60 k-points, spin-polarised) and 31 s (210 k-points) on 16 vCPUs (Intel Xeon).", "r²SCAN relaxation (14 atoms, 60 k-points, 5 steps): 16 s on 16 vCPUs (Intel Xeon).", "r²SCAN single point with band energies (14 atoms, 60 k-points, bands at 149 k-points): 28 s on 16 vCPUs (Intel Xeon).", "r²SCAN single point with band energies (14 atoms, 60 k-points, bands at 22 k-points): 35 s on 4 vCPUs (Intel Xeon).", "Together these used 27 vCPU-minutes."]}}